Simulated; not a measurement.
{"formula": "Ag2CdSnSe2S2", "space_group": "Fmm2", "property": "point defect", "of": {"defect": "N on Se's site"}, "method": {"name": "DD-RSH-CAM supercell at one k-point, with the atoms held where r²SCAN+rVV10 left them after a search in PBEsol, and corrected for its size", "program": "VASP 6.6.1, with our DFT code for the band gap and the permittivities, and pydefect 0.10.1 for the correction", "known_error": "Four deep acceptors' levels were 0.4 to 1.2 eV deeper than measured."}, "notes": ["Those differ slightly, which adds to the error of any difference between the runs, and can by itself fail a check.", "Charges from +1 to −1 were calculated, in a supercell of 48 atoms whose images lie 11.1 Å apart. There, at one mean-value k-point, away from Γ, VASP relaxed nine defect structures with PBEsol, and then, with r²SCAN+rVV10, the best at each charge that the defect held. A relaxation stops, often at its first step in the second functional, once it is predicted to gain under 4 meV more in the first or 8 meV in the second, and that gain is counted. One that runs out of steps may have up to 50 meV left. The size correction (after Kumagai and Oba) uses a static permittivity of 9.5 to 10.8 by axis, from our DFT code's perturbation theory with r²SCAN. That functional gives this crystal a direct gap of only 0.35 eV, so the permittivity is a rough one, from a coarse k-mesh that avoids the points of high symmetry.", "Only the nearest neighbours are listed, so longer bonds may be left out.", "The remaining notes are on the crystal's structure and ground state.", "r²SCAN+rVV10 puts Cu's and Ag's filled d levels too high, so such a compound's gap is typically 0.6 to 1.1 eV too narrow, and can close."], "caution": "Some of these results are doubtful; see the notes after them.", "values": {"host_band_gap_eV": 1.21, "stable_charges": [0, -1], "transition_levels": [{"charges": "0/-1", "above_valence_band_eV": 0.67, "below_conduction_band_eV": 0.54}]}, "structure": {"cell": {"a": 8.147, "b": 8.372, "c": 12.096}, "sites": [["Ag", "8b", 0.25, 0.25, 0], ["Cd", "4a", 0, 0, 0.2307], ["Sn", "4a", 0, 0, 0.7364], ["Se", "8c", 0, 0.2445, 0.8604], ["S", "8d", 0.2376, 0, 0.6143]], "relaxed_in": "r²SCAN+rVV10", "starting_structure": "a calculated one from the Open Quantum Materials Database"}, "ground_state": {"method": "r²SCAN+rVV10", "program": "our DFT code", "energy_above_hull_meV_per_atom": 24, "magnetic_order": "none"}, "notes_on_the_results": {"notes": ["VASP then ran DD-RSH-CAM on two of the defect's structures and on the perfect cell, with the atoms held. Those are the states that were stable in r²SCAN or might become so, and the hybrid hasn't tested any other charge. The valence-band top is the perfect cell's highest level, moved by r²SCAN's step from its k-point to the true top, and the gap of 1.2 eV is DD-RSH-CAM's by our DFT code. These values leave out spin–orbit coupling, which hardly changes the ground state's gap. DD-RSH-CAM's share of exact exchange falls from 100% at short range to 12% at long range, which is the inverse of the crystal's electronic permittivity, and is half way between at 0.4 Å.", "As the Fermi level rises through the gap, the defect's charge goes from 0 to −1. (0/−1) lies 0.67 eV above the valence-band top and 0.54 eV below the conduction-band bottom. No positive state was found to be stable in the gap.", "Counting from the valence-band top, the study from r²SCAN+rVV10's energies, in HSE06's gap of 0.9 eV, has (0/−1) at 0.61 eV. That puts (0/−1) 0.30 eV below HSE06's conduction-band bottom.", "At a charge of −1, it has 1 Sn at 2.01 Å, 1 Cd at 2.18 Å and 2 Ag at 2.22 Å, where Se had 1 Sn at 2.54 Å, 2 Ag at 2.65 Å and 1 Cd at 2.65 Å. At a charge of 0, with one unpaired electron and 56% of the atoms' spin on one N, it has 1 Sn at 2.04 Å, 2 Ag at 2.16 Å and 1 Cd at 2.24 Å, where Se had 1 Sn at 2.54 Å, 2 Ag at 2.65 Å and 1 Cd at 2.65 Å, and lies 0.4 Å off the site, and 2 Ag atoms have moved 0.9 Å towards the defect's site.", "At a charge of +1 at least one starting structure didn't settle, or rearranged the whole cell, and is left out."]}, "run_times": {"this_property": ["Our DFT code, r²SCAN DFPT permittivity and Born charges with their ground state (8 atoms, 180 k-points, further k-points of its own for the field's response): 62 s on 16 vCPUs (AMD EPYC).", "Our DFT code, RPA@r²SCAN dielectric matrix at one q-point with its ground state (8 atoms, 4 k-points, 860 empty bands, 150 eV screening cutoff): 32 s on 16 vCPUs (AMD EPYC).", "Our DFT code, DD-RSH-CAM single point (8 atoms, 75 k-points): 71 s on 16 vCPUs (AMD EPYC).", "Our DFT code, DD-RSH-CAM's screened stand-in single point with band energies (8 atoms, 75 k-points, bands at 1 k-point): 90 s on 16 vCPUs (AMD EPYC).", "Our DFT code, r²SCAN single point, 2 runs (8 atoms): 11 s (45 k-points) and 28 s (180 k-points) on 4 vCPUs (AMD EPYC).", "Our DFT code, r²SCAN single point with band energies, 3 runs (8 atoms, 128 k-points): from 12 s (bands at 4 k-points) to 45 s (bands at 110 k-points) on 4 vCPUs (AMD EPYC), summing to 77 s.", "Our DFT code, HSE06 single point with band energies (8 atoms, 75 k-points, bands at 1 k-point): 93 s on 16 vCPUs (AMD EPYC).", "Our DFT code, HSE06 single point (8 atoms, 75 k-points): 62 s on 16 vCPUs (AMD EPYC).", "Our DFT code, r²SCAN single point with band energies (8 atoms, 5×5×5 k-mesh, bands at 4 k-points): 15 s on 4 vCPUs (AMD EPYC).", "Our DFT code, r²SCAN DFPT permittivity and Born charges with their ground state (8 atoms, 45 k-points): 8.3 min on 4 vCPUs (AMD EPYC).", "Our DFT code, r²SCAN DFPT Γ-point phonons with their ground state (8 atoms, 45 k-points): 12 min on 16 vCPUs (AMD EPYC).", "pydefect, finite-size charge corrections, 13 runs: 1 to 3 s each on 4 vCPUs (AMD EPYC), summing to 27 s.", "Its runs, timed or not, include those on the perfect crystal, and the semilocal search for the defect's structures."]}}